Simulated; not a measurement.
{"series": "Permittivity and gap: perovskite BaTiO₃ with 1 M for Ti and 2 Nb for Ti in 8 formula units, in the lowest arrangement found, stress-free", "what_changes": "M", "about": "These values are gathered from the members' own records, and the series may have further members that aren't given here. A pair of members is compared in the methods that have both. The methods disagree on it if two put it in opposite orders, each by more than any stated margin, and it's otherwise too close to tell if one is within that margin. Signs are counted likewise. A percentage is null where the mean size is within the margin. Agreement between methods doesn't show that they're right.", "quantities": [{"quantity": "1000 over the mean static permittivity", "methods_and_checks": ["DFT in VASP at 0 K, in small ordered cells, from structures that the learned potential PET-MAD proposed. Each functional has its own relaxations. A ferroelectric cell's permittivity is that of one frozen domain. So a dopant or strain that makes it more polar can lower it here, and yet raise it at room temperature, by bringing the Curie point nearer. No such permittivity has a check against measurements. Of the checks against measurements that bear on such cells, r²SCAN+rVV10 passed 2 and missed 3, as the members' records say. It missed the check of changes with doping and alloying. A doped cell is one arrangement in one shape of cell, either of which can decide the sign of a change."], "members": [{"member": "Mg", "note": "As the cell repeats, its added Mg and Nb atoms form endless sheets of sites under 4 Å apart. By formal charges, its ions' shifts give a polarisation in µC/cm² of 16.9 in r²SCAN+rVV10, 16.8 in PBEsol and 12.3 in the LDA. Its own record lists a doubt.", "r²SCAN+rVV10": 14.8, "PBEsol": 14.0, "LDA": 11.3}, {"member": "Zn", "note": "As the cell repeats, its added Zn and Nb atoms form endless sheets of sites under 4 Å apart. By formal charges, its ions' shifts give a polarisation in µC/cm² of 17.6 in r²SCAN+rVV10, 17.3 in PBEsol and 12.7 in the LDA. Its own record lists a doubt.", "r²SCAN+rVV10": 14.6, "PBEsol": 13.6, "LDA": 11.1}], "agreement": {"margin": 0.4, "all methods": {"on_each_member's_sign": {"agree": 2, "disagree": 0}, "on_each_pair's_order": {"agree": 0, "disagree": 0, "too_close_to_tell": 1}}, "PBEsol against r²SCAN+rVV10": {"on_each_member's_sign": {"agree": 2, "disagree": 0}, "on_each_pair's_order": {"agree": 0, "disagree": 0, "too_close_to_tell": 1}, "mean_difference": -0.9, "mean_absolute_difference_as_percent_of_the_mean_size": 6.1, "mean_absolute_difference_in_changes_between_members_as_percent_of_their_mean_size": null}, "LDA against r²SCAN+rVV10": {"on_each_member's_sign": {"agree": 2, "disagree": 0}, "on_each_pair's_order": {"agree": 0, "disagree": 0, "too_close_to_tell": 1}, "mean_difference": -3.5, "mean_absolute_difference_as_percent_of_the_mean_size": 23.8, "mean_absolute_difference_in_changes_between_members_as_percent_of_their_mean_size": null}}}, {"quantity": "the permittivity between fields of ±1 MV/cm along the most polarisable axis", "methods_and_checks": ["DFT in VASP at 0 K, in small ordered cells, from structures that the learned potential PET-MAD proposed. Each functional has its own relaxations. Of the checks against measurements that bear on such cells, r²SCAN+rVV10 passed none and missed 1, as the members' records say. A doped cell is one arrangement in one shape of cell, either of which can decide the sign of a change."], "members": [{"member": "Mg", "note": "As the cell repeats, its added Mg and Nb atoms form endless sheets of sites under 4 Å apart. Its own record lists a doubt.", "r²SCAN+rVV10": 98.4, "PBEsol": 99.3, "LDA": 82.2}, {"member": "Zn", "note": "As the cell repeats, its added Zn and Nb atoms form endless sheets of sites under 4 Å apart. Its own record lists a doubt.", "r²SCAN+rVV10": 103.0, "PBEsol": 104.0, "LDA": 87.2}], "agreement": {"margin": 2.6, "all methods": {"on_each_member's_sign": {"agree": 2, "disagree": 0}, "on_each_pair's_order": {"agree": 1, "disagree": 0}}, "PBEsol against r²SCAN+rVV10": {"on_each_member's_sign": {"agree": 2, "disagree": 0}, "on_each_pair's_order": {"agree": 1, "disagree": 0}, "mean_difference": 0.95, "mean_absolute_difference_as_percent_of_the_mean_size": 0.9, "mean_absolute_difference_in_changes_between_members_as_percent_of_their_mean_size": 2.2}, "LDA against r²SCAN+rVV10": {"on_each_member's_sign": {"agree": 2, "disagree": 0}, "on_each_pair's_order": {"agree": 1, "disagree": 0}, "mean_difference": -16.0, "mean_absolute_difference_as_percent_of_the_mean_size": 15.9, "mean_absolute_difference_in_changes_between_members_as_percent_of_their_mean_size": 8.7}}}, {"quantity": "the gap, in eV", "methods_and_checks": ["DFT in VASP at 0 K, in small ordered cells, from structures that the learned potential PET-MAD proposed. Each functional has its own relaxations, but for the hybrids and any G₀W₀, which are on the r²SCAN+rVV10 structures. Of the checks against measurements that bear on such cells, HSE06 passed 1 and missed none, as the members' records say. A doped cell is one arrangement in one shape of cell, either of which can decide the sign of a change."], "members": [{"member": "Mg", "note": "As the cell repeats, its added Mg and Nb atoms form endless sheets of sites under 4 Å apart. Its own record lists a doubt.", "r²SCAN+rVV10": 2.53, "PBEsol": 2.14, "LDA": 2.0, "HSE06": 3.61, "dielectric-dependent hybrid": 3.73}, {"member": "Zn", "note": "As the cell repeats, its added Zn and Nb atoms form endless sheets of sites under 4 Å apart. Its own record lists a doubt.", "r²SCAN+rVV10": 2.22, "PBEsol": 1.8, "LDA": 1.51, "HSE06": 3.42, "dielectric-dependent hybrid": 3.5}], "agreement": {"margin": 0.02, "all methods": {"on_each_member's_sign": {"agree": 2, "disagree": 0}, "on_each_pair's_order": {"agree": 1, "disagree": 0}}, "PBEsol against r²SCAN+rVV10": {"on_each_member's_sign": {"agree": 2, "disagree": 0}, "on_each_pair's_order": {"agree": 1, "disagree": 0}, "mean_difference": -0.405, "mean_absolute_difference_as_percent_of_the_mean_size": 17.1, "mean_absolute_difference_in_changes_between_members_as_percent_of_their_mean_size": 9.7}, "LDA against r²SCAN+rVV10": {"on_each_member's_sign": {"agree": 2, "disagree": 0}, "on_each_pair's_order": {"agree": 1, "disagree": 0}, "mean_difference": -0.62, "mean_absolute_difference_as_percent_of_the_mean_size": 26.1, "mean_absolute_difference_in_changes_between_members_as_percent_of_their_mean_size": 58.1}, "HSE06 against r²SCAN+rVV10": {"on_each_member's_sign": {"agree": 2, "disagree": 0}, "on_each_pair's_order": {"agree": 1, "disagree": 0}, "mean_difference": 1.14, "mean_absolute_difference_as_percent_of_the_mean_size": 48.0, "mean_absolute_difference_in_changes_between_members_as_percent_of_their_mean_size": 38.7}, "dielectric-dependent hybrid against r²SCAN+rVV10": {"on_each_member's_sign": {"agree": 2, "disagree": 0}, "on_each_pair's_order": {"agree": 1, "disagree": 0}, "mean_difference": 1.24, "mean_absolute_difference_as_percent_of_the_mean_size": 52.2, "mean_absolute_difference_in_changes_between_members_as_percent_of_their_mean_size": 25.8}}}]}